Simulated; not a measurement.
{"formula": "Ba3Er2P4S16", "space_group": "Pbcn", "property": "relaxed structure and ground state", "method": {"name": "r²SCAN+D3", "program": "our DFT code", "in_general": "The crystal is relaxed with density functional theory in our DFT code, a plane-wave PAW code, using r²SCAN+D3, with spin. That is r²SCAN, a meta-GGA functional, with the D3(BJ) correction for dispersion forces. DFT starts from a learned potential's guess (PET-MAD or PET-OMat) where that lies near the starting structure, and from the starting structure too where the guess goes far. A few collinear magnetic orders are tried wherever a moment survives, and the relaxation keeps the starting symmetry unless such an order lowers it. All this is at 0 K, for perfectly ordered crystals, without zero-point energy, spin–orbit coupling or a Hubbard U. D3 adds an attraction between pairs of atoms, whose strength goes by their elements and their numbers of neighbours. It is used with Becke–Johnson damping and without its three-body term. D4 has one, but its pair terms differ too, since they depend on charges and have other fitted numbers. In the binding between layers, chains or molecules, that difference outweighed the triples in about half of 38 crystals that we compared. For some elements the pairs' strength can change abruptly with the number of neighbours, which put steps of up to 75 meV per atom in the energies of their measured crystals as we scaled the cells. Such steps turned up with Cr, Mn, Fe, Co, Ni, Ge, Mo, Tc, Ru, Pd, In, Sn, W, Re, Tl and Pb, though seldom with some of them.", "caveats": ["Holding 4f in the core leaves false steps in formation energy. Beyond La's own error against measurement, our sesquioxides in plain r²SCAN are bound too weakly by 0.4 eV for each Pr, 0.25 for Nd and 0.1 for Sm, and too strongly by up to 0.1 for Tb to Er and 0.2 for Tm.", "The steps are smaller in alloys. The energy above competing phases mostly cancels these steps. A frozen 4f shell overstates the lanthanides' contraction. In our r²SCAN tests against measured cells, insulators' volumes were typically 2% too large with Pr or Nd and 1 to 2% too small with Dy to Tm, against 0.5% too large with Y, La or Lu.", "Our PAW files hold the 4f electrons of Er in the core, as those of a trivalent ion, so its 4f moments and levels are left out unless a method treats that shell by name."]}, "notes": ["Er is calculated as trivalent, with its 4f electrons held in the core, so their moment and levels are left out. Its PAW file is pslibrary's, regenerated by Quantum ESPRESSO 7.5's atomic code with an added f projector that was set by agreement with VASP.", "Holding 4f in the core leaves false steps in formation energy. Beyond La's own error against measurement, our sesquioxides in plain r²SCAN are bound too weakly by 0.4 eV for each Pr, 0.25 for Nd and 0.1 for Sm, and too strongly by up to 0.1 for Tb to Er and 0.2 for Tm. Gd's and Lu's, with 4f in the valence, are 0.15 and 0.2 too weak on that scale. The steps are smaller in alloys. The energy above competing phases mostly cancels these steps. A frozen 4f shell overstates the lanthanides' contraction. In our r²SCAN tests against measured cells, insulators' volumes were typically 2% too large with Pr or Nd and 1 to 2% too small with Dy to Tm, against 0.5% too large with Y, La or Lu."], "values": {"volume_Å3_per_atom": 24.46, "density_g_per_cm3": 3.76, "formation_energy_eV_per_atom": -1.396, "band_gap_eV": 2.72, "least_direct_gap_eV": 2.73, "magnetic_order_without_4f_moments": "none"}, "structure": {"cell": {"a": 19.066, "b": 10.22, "c": 12.553}, "sites": [["Ba", "4c", 0, 0.1186, 0.25], ["Ba", "8d", 0.2275, 0.2128, 0.6123], ["Er", "8d", 0.0735, 0.3712, 0.8876], ["P", "8d", 0.1025, 0.495, 0.1399], ["P", "8d", 0.1309, 0.061, 0.9525], ["S", "8d", 0.0154, 0.3873, 0.0986], ["S", "8d", 0.0313, 0.1199, 0.9156], ["S", "8d", 0.0684, 0.319, 0.6702], ["S", "8d", 0.1467, 0.0685, 0.1149], ["S", "8d", 0.1498, 0.1191, 0.395], ["S", "8d", 0.152, 0.4335, 0.271], ["S", "8d", 0.1679, 0.4958, 0.5134], ["S", "8d", 0.1919, 0.208, 0.8863]], "relaxed_in": "r²SCAN+D3", "starting_structure": "a measured one from the Crystallography Open Database", "before_relaxation": {"space_group": "Pbcn", "cell": {"a": 19.078, "b": 10.241, "c": 12.568}, "sites": [["Ba", "4c", 0, 0.1194, 0.25], ["Ba", "8d", 0.2274, 0.2111, 0.6118], ["Er", "8d", 0.0734, 0.3715, 0.8872], ["P", "8d", 0.1023, 0.4947, 0.1401], ["P", "8d", 0.1311, 0.062, 0.9516], ["S", "8d", 0.0155, 0.3874, 0.0987], ["S", "8d", 0.0315, 0.1196, 0.9151], ["S", "8d", 0.0689, 0.3196, 0.6696], ["S", "8d", 0.1469, 0.0697, 0.1135], ["S", "8d", 0.15, 0.1176, 0.3943], ["S", "8d", 0.1518, 0.4326, 0.2702], ["S", "8d", 0.1676, 0.4948, 0.5137], ["S", "8d", 0.192, 0.2083, 0.8853]]}}, "measured": ["The calculation began from the structure of COD 4000671 (Klawitter et al., Chemistry of Materials, 2005, doi:10.1021/cm051860n)."], "notes_on_the_results": {"notes": ["Relaxed Ba₃Er₂P₄S₁₆: space group Pbcn, 100 atoms in the primitive cell, 24.46 Å³ per atom, 3.76 g/cm³", "Neighbours: Ba1 has 8 S at 3.26 to 3.39 Å [distorted BaS₈ cube]. Ba2 has 9 S at 3.23 to 3.51 Å. Er has 8 S at 2.71 to 3.00 Å. P1 and P2 have 4 S at 2.00 to 2.07 Å. S1 and S3 have 1 P at 2.05 to 2.06 Å, 2 Er at 2.78 to 3.00 Å and 1 Ba at 3.30 to 3.35 Å. S2 and S6 have 1 P at 2.00 to 2.04 Å, 1 Er at 2.71 to 2.89 Å and 1 Ba at 3.26 to 3.39 Å. S4 has 1 P at 2.06 Å and 3 Ba (1 at 3.26, 1 at 3.28 and 1 at 3.31 Å). S5 has 1 P at 2.01 Å and 2 Ba at 3.25 and 3.39 Å. S7 and S8 have 1 P at 2.02 to 2.07 Å, 1 Er at 2.75 to 2.81 Å and 2 Ba at 3.23 to 3.51 Å. The shortest Ba–P distance is 3.84 Å.", "Formation energy: −1.396 eV per atom, from bcc Ba (space group Im-3m), hcp Er (space group P6_3/mmc, with weak ferromagnetic 5d moments in r²SCAN+D3), black P (space group Cmce; measured enthalpies usually start from red P or else from white P, which lies higher) and orthorhombic S₈ (space group Fddd).", "Magnetism: no moments survive from a start with parallel spins. Er's 4f moment is left out, since its 4f electrons are held in the core.", "Band gap (r²SCAN+D3): 2.72 eV, indirect, from Γ to a point near k = (0.03, 0.27, 0.27). At their nearest, the two edges' k-points lie 0.21 Å⁻¹ apart. The least direct gap is 2.73 eV, at a point near k = (0, 0, 0.17). Here k is in the reciprocal axes of the conventional cell."]}, "run_times": {"this_calculation": ["The learned potential PET-OMat, first guess at the structure, which DFT may not use (100 atoms): 16 s on 4 vCPUs (AMD EPYC).", "Our DFT code, r²SCAN+D3 single point, 2 runs (100 atoms): 86 s (4 k-points, spin-polarised) and 1.7 min (18 k-points) on 16 vCPUs (Intel Xeon).", "Our DFT code, r²SCAN+D3 relaxation (100 atoms, 4 k-points, 8 steps): 95 s on 16 vCPUs (Intel Xeon).", "Our DFT code, r²SCAN+D3 single point with band energies, 3 runs (100 atoms, 4 k-points): from 2.8 min (bands at 20 k-points) to 5.0 min (bands at 36 k-points) on 16 vCPUs (Intel Xeon), summing to 11 min.", "s-dftd3, D3 dispersion energies at several volumes (100 atoms): 1 s on 4 vCPUs (AMD EPYC).", "Together these used 4.2 vCPU-hours."]}}